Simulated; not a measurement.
{"formula": "Ca3MgP", "space_group": "P2_1/m", "property": "orbital make-up of the electronic states", "method": {"name": "r²SCAN+rVV10, with Löwdin's projections of the states", "program": "our DFT code", "known_error": "In our tests on 61 crystals, our DFT code and VASP agreed within 0.05 eV on a centre and 1 point on a share nine times in ten, but another choice of orbitals often changes a share by 10 to 60% of itself, and typically moves a centre by 0.1 eV, or by 0.3 for an early metal's d and 0.7 for a metal's p."}, "notes": ["Our DFT code projects the states on free atoms' orbitals, made orthogonal by Löwdin's method, and our own script averages over energy, so counts and shares are approximate."], "caution": "Some of these results are doubtful; see the notes after them.", "structure": {"cell": {"a": 7.395, "b": 4.315, "c": 9.584, "beta": 99.95}, "sites": [["Ca", "2e", 0.0334, 0.25, 0.1552], ["Ca", "2e", 0.5393, 0.25, 0.156], ["Ca", "2e", 0.6646, 0.25, 0.6067], ["Mg", "2e", 0.1405, 0.25, 0.586], ["P", "2e", 0.7307, 0.25, 0.914]], "relaxed_in": "r²SCAN+rVV10", "starting_structure": "a calculated one from the Alexandria database"}, "values": {"filled_shells": null, "shares_at_the_fermi_level_percent": null}, "ground_state": {"method": "r²SCAN+rVV10", "program": "our DFT code", "energy_above_hull_meV_per_atom": 57, "magnetic_order": "ferromagnetic", "kind_of_order_is_decided_in_this_method": false}, "notes_on_the_results": {"notes": ["A run for this analysis departs from the ground state's: a moment differs by 0.25 μB. So one of the two isn't converged, or they are in different states. For that reason its figures, which follow, don't count as the crystal's values. Filled states per atom, of the shells that this analysis covers, with their centre, and in brackets their mean energies around the 10% and the 90% mark: P 3p, 5.0 electrons at −2.59 eV (−3.42 to −1.66). Energies are from the Fermi level, and states are counted down to −17 eV. A shell may have gaps between its marks, and a little weight in a distant band can pull either one far out.", "A run for this analysis departs from the ground state's: a moment differs by 0.25 μB. So one of the two isn't converged, or they are in different states. For that reason its figures, which follow, don't count as the crystal's values. States at the Fermi level, per eV and per atom of each element: Ca 3d 0.352 and P 3p 0.060. So the states there are 55% Ca 3d, 3% P 3p and 42% in other orbitals. The d shell of Ca is wide enough to take in part of its neighbours' states, so its share can be too high. All the states, of both spins, per eV and atom: 0.387 at the Fermi level. Below it they average 0.570 over 0.3 eV and 0.397 over 1.5 eV, and above it 0.453 and 0.648. Within 1.5 eV of the Fermi level, and averaged over about 0.1 eV, that density is highest (1.01) at +1.45 eV. It is lowest (0.061) at the lower end of that range.", "The remaining notes are on the crystal's structure and ground state.", "The magnetic order is undecided, since the lowest states are too close to rank with confidence. DFT often gives a metal weak moments that the real one lacks, so this one's may not be real."]}, "run_times": {"this_property": ["Our DFT code, r²SCAN+rVV10 single point with density of states, 6 runs (10 atoms, 945-point k-mesh for the density of states, spin-polarised): from 2.0 min (160 k-points) to 4.4 min (624 k-points) on 16 vCPUs (AMD EPYC), summing to 17 min.", "Of these, the runs added for the analysis of the shells (methods run: r²SCAN+rVV10) used 2.3 vCPU-hours.", "Of these, the runs added for the analysis of the Fermi level (methods run: r²SCAN+rVV10) used 2.2 vCPU-hours.", "A calculation may also rest on runs that weren't added for it."]}}